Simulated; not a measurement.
{"formula": "In7GaP8", "space_group": "F-43m", "property": "band gap under pressure", "method": {"name": "r²SCAN+rVV10, from cells of slightly less and more volume with the shape and atoms relaxed, at 0 K", "program": "dft", "known_error": "In our tests of r²SCAN on nine mostly stiff crystals without moments, the gap's dE/d ln V was on average 1.0 eV from the measured one and its dE/dP 7 meV per GPa, though a soft crystal's error per GPa can be many times that."}, "caution": "The crystal's structure or ground state is in some doubt; see the notes after the results.", "structure": {"cell": {"a": 11.661}, "sites": [["In", "4a", 0, 0, 0], ["In", "24g", 0.0004, 0.25, 0.25], ["Ga", "4b", 0.5, 0.5, 0.5], ["P", "16e", 0.3804, 0.3804, 0.3804], ["P", "16e", 0.875, 0.875, 0.875]], "relaxed_in": "r²SCAN+rVV10", "starting_structure": "an ordered model of a disordered alloy, made by putting other elements into a structure from the Materials Project or the Crystallography Open Database and relaxing it with the learned potential PET-OMat"}, "values": {"gap_slope_with_pressure_meV_per_GPa": 67.9, "gap_slope_with_log_volume_eV": -4.91, "least_direct_gap_slope_with_log_volume_eV": null, "hydrostatic_bulk_modulus_GPa": 72.4}, "ground_state": {"method": "r²SCAN+rVV10", "program": "dft", "energy_above_hull_meV_per_atom": 14, "band_gap_eV": 1.02, "magnetic_order": "none"}, "notes_on_the_results": {"notes": ["With 2% less and more volume (steps of 0.02 in ln V), and the shape and atoms relaxed, the pressure changes by +1.51 and −1.38 GPa, which is a bulk modulus of 72.4 GPa.", "The r²SCAN+rVV10 gap changes by +98 meV when squeezed and by −99 meV when stretched, so dE/d ln V is −4.91 eV and dE/dP is 67.9 meV per GPa.", "The least direct gap is given no slope, since the cell folds the bands of a smaller one.", "The remaining notes are on the crystal's structure and ground state.", "At its size, the gap in r²SCAN+rVV10 is typically 20 to 40% too narrow, by our tests, and can be under half the real one."]}, "run_times": {"this_property": ["r²SCAN+rVV10 relaxation in a fixed cell, 3 runs (16 atoms, 5×5×5 k-mesh): from 10 s (3 steps) to 11 s (2 steps) on 16 vCPUs (AMD EPYC), summing to 31 s.", "r²SCAN+rVV10 single point with band energies, 3 runs (16 atoms, bands at 8 k-points): from 12 s (3×3×3 k-mesh) to 16 s (4×4×4 k-mesh) on 4 vCPUs (AMD EPYC), summing to 40 s.", "Together these used 11 vCPU-minutes."]}}